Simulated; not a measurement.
{"series": "Ions by the loss of H from BH₃₋ₙ(iPr)ₙ, in the gas", "what_changes": "the number of H ligands that iPr replaces, n", "about": "These values are gathered from the members' own records, and the series may have further members that aren't given here. A pair of members is compared in the methods that have both. The methods disagree on it if two put it in opposite orders, each by more than any stated margin, and it's otherwise too close to tell if one is within that margin. Signs are counted likewise. A percentage is null where the mean size is within the margin. Agreement between methods doesn't show that they're right.", "quantities": [{"quantity": "the threshold at 0 K of dissociative attachment, with the electron on what is lost, in eV", "methods_and_checks": ["A threshold is the least energy that an electron has to bring for the parts at rest, with no barrier or resonance calculated, and a negative one means that the step gives out energy. Single points in PySCF, in a triple-zeta basis with diffuse functions (quadruple zeta for CCSD(T)), on ωB97X-D3(BJ) structures, with a shared spin–orbit shift and, unless the value is vertical, zero-point energy. A member may never have been made. Each ion has the lowest form that any start reached. Other isomers weren't searched for, and may lie lower. Thresholds of attachment aren't checked against measurements."], "members": [{"member": "e⁻ + BH3 → BH2 + H⁻", "ωB97M-V": 3.76, "PBE0-D3(BJ)": 3.73, "r²SCAN-D4": 3.6, "B2GP-PLYP-D3(BJ)": 3.9, "CCSD(T)": 3.75}, {"member": "e⁻ + BH2(iPr) → BH(iPr) + H⁻", "ωB97M-V": 3.72, "PBE0-D3(BJ)": 3.68, "r²SCAN-D4": 3.56, "B2GP-PLYP-D3(BJ)": 3.85, "CCSD(T)": 3.72}, {"member": "e⁻ + BH(iPr)2 → B(iPr)2 + H⁻", "ωB97M-V": 3.71, "PBE0-D3(BJ)": 3.65, "r²SCAN-D4": 3.53, "B2GP-PLYP-D3(BJ)": 3.84, "CCSD(T)": 3.7}], "agreement": {"margin": 0.05, "all methods": {"on_each_member's_sign": {"agree": 3, "disagree": 0}, "on_each_pair's_order": {"agree": 0, "disagree": 0, "too_close_to_tell": 3}}, "PBE0-D3(BJ) against ωB97M-V": {"on_each_member's_sign": {"agree": 3, "disagree": 0}, "on_each_pair's_order": {"agree": 0, "disagree": 0, "too_close_to_tell": 3}, "mean_difference": -0.0433, "mean_absolute_difference_as_percent_of_the_mean_size": 1.2, "mean_absolute_difference_in_changes_between_members_as_percent_of_their_mean_size": null}, "r²SCAN-D4 against ωB97M-V": {"on_each_member's_sign": {"agree": 3, "disagree": 0}, "on_each_pair's_order": {"agree": 0, "disagree": 0, "too_close_to_tell": 3}, "mean_difference": -0.167, "mean_absolute_difference_as_percent_of_the_mean_size": 4.5, "mean_absolute_difference_in_changes_between_members_as_percent_of_their_mean_size": null}, "B2GP-PLYP-D3(BJ) against ωB97M-V": {"on_each_member's_sign": {"agree": 3, "disagree": 0}, "on_each_pair's_order": {"agree": 0, "disagree": 0, "too_close_to_tell": 3}, "mean_difference": 0.133, "mean_absolute_difference_as_percent_of_the_mean_size": 3.6, "mean_absolute_difference_in_changes_between_members_as_percent_of_their_mean_size": null}, "CCSD(T) against ωB97M-V": {"on_each_member's_sign": {"agree": 3, "disagree": 0}, "on_each_pair's_order": {"agree": 0, "disagree": 0, "too_close_to_tell": 3}, "mean_difference": -0.00667, "mean_absolute_difference_as_percent_of_the_mean_size": 0.2, "mean_absolute_difference_in_changes_between_members_as_percent_of_their_mean_size": null}}}, {"quantity": "the threshold at 0 K of dissociative ionisation, in eV", "methods_and_checks": ["A threshold is the least energy that an electron has to bring for the parts at rest, with no barrier or resonance calculated, and a negative one means that the step gives out energy. Single points in PySCF, in a triple-zeta basis with diffuse functions (quadruple zeta for CCSD(T)), on ωB97X-D3(BJ) structures, with a shared spin–orbit shift and, unless the value is vertical, zero-point energy. A member may never have been made. Each ion has the lowest form that any start reached. Other isomers weren't searched for, and may lie lower. The check that follows covers only the members that are marked as within it. On 16 measured thresholds of dissociative ionisation (of halomethanes, three hydrides and three carbonyls), ωB97M-V is off by a mean of 0.25 eV (2.1%), which passes the limit of 3% that was set beforehand, as do its trends."], "members": [{"member": "e⁻ + BH3 → BH2⁺ + H + 2 e⁻", "ωB97M-V": 12.68, "PBE0-D3(BJ)": 12.74, "r²SCAN-D4": 12.83, "B2GP-PLYP-D3(BJ)": 12.61, "CCSD(T)": 12.69}, {"member": "e⁻ + BH2(iPr) → BH(iPr)⁺ (rearranged) + H + 2 e⁻", "note": "BH(iPr)⁺ has 1 new B–C contact at a bonding distance (1.75 Å). So this value isn't comparable with an intact ion's.", "ωB97M-V": 10.96, "PBE0-D3(BJ)": 10.88, "r²SCAN-D4": 10.87, "B2GP-PLYP-D3(BJ)": 10.98, "CCSD(T)": 11.12}, {"member": "e⁻ + BH(iPr)2 → B(iPr)2⁺ + H + 2 e⁻", "ωB97M-V": 10.03, "PBE0-D3(BJ)": 9.95, "r²SCAN-D4": 9.99, "B2GP-PLYP-D3(BJ)": 10.0, "CCSD(T)": 10.18}], "agreement": {"margin": 0.05, "all methods": {"on_each_member's_sign": {"agree": 3, "disagree": 0}, "on_each_pair's_order": {"agree": 3, "disagree": 0}}, "PBE0-D3(BJ) against ωB97M-V": {"on_each_member's_sign": {"agree": 3, "disagree": 0}, "on_each_pair's_order": {"agree": 3, "disagree": 0}, "mean_difference": -0.0333, "mean_absolute_difference_as_percent_of_the_mean_size": 0.7, "mean_absolute_difference_in_changes_between_members_as_percent_of_their_mean_size": 5.3}, "r²SCAN-D4 against ωB97M-V": {"on_each_member's_sign": {"agree": 3, "disagree": 0}, "on_each_pair's_order": {"agree": 3, "disagree": 0}, "mean_difference": 0.00667, "mean_absolute_difference_as_percent_of_the_mean_size": 0.8, "mean_absolute_difference_in_changes_between_members_as_percent_of_their_mean_size": 9.1}, "B2GP-PLYP-D3(BJ) against ωB97M-V": {"on_each_member's_sign": {"agree": 3, "disagree": 0}, "on_each_pair's_order": {"agree": 3, "disagree": 0}, "mean_difference": -0.0267, "mean_absolute_difference_as_percent_of_the_mean_size": 0.4, "mean_absolute_difference_in_changes_between_members_as_percent_of_their_mean_size": 3.4}, "CCSD(T) against ωB97M-V": {"on_each_member's_sign": {"agree": 3, "disagree": 0}, "on_each_pair's_order": {"agree": 3, "disagree": 0}, "mean_difference": 0.107, "mean_absolute_difference_as_percent_of_the_mean_size": 1.0, "mean_absolute_difference_in_changes_between_members_as_percent_of_their_mean_size": 5.7}}}, {"quantity": "the threshold at 0 K of dissociative attachment, with the electron on what remains, in eV", "methods_and_checks": ["A threshold is the least energy that an electron has to bring for the parts at rest, with no barrier or resonance calculated, and a negative one means that the step gives out energy. Single points in PySCF, in a triple-zeta basis with diffuse functions (quadruple zeta for CCSD(T)), on ωB97X-D3(BJ) structures, with a shared spin–orbit shift and, unless the value is vertical, zero-point energy. A member may never have been made. Each ion has the lowest form that any start reached. Other isomers weren't searched for, and may lie lower. Thresholds of attachment aren't checked against measurements."], "members": [{"member": "e⁻ + BH3 → BH2⁻ + H", "note": "The singlet of BH2⁻ lies too close to its triplet to be sure of its spin.", "ωB97M-V": 4.25, "PBE0-D3(BJ)": 3.91, "r²SCAN-D4": 3.8, "B2GP-PLYP-D3(BJ)": 4.26, "CCSD(T)": 4.22}, {"member": "e⁻ + BH2(iPr) → BH(iPr)⁻ + H", "note": "The methods disagree on the spin of BH(iPr)⁻: the triplet is lower in PBE0-D3(BJ) and r²SCAN-D4, by up to 0.10 eV. The relaxed BH(iPr)⁻ is taken as the singlet in every method.", "ωB97M-V": 4.26, "PBE0-D3(BJ)": 4.23, "r²SCAN-D4": 4.08, "B2GP-PLYP-D3(BJ)": 4.31, "CCSD(T)": 4.19}, {"member": "e⁻ + BH(iPr)2 → B(iPr)2⁻ + H", "ωB97M-V": 4.19, "PBE0-D3(BJ)": 4.14, "r²SCAN-D4": 4.12, "B2GP-PLYP-D3(BJ)": 4.19, "CCSD(T)": 4.07}], "agreement": {"margin": 0.05, "all methods": {"on_each_member's_sign": {"agree": 3, "disagree": 0}, "on_each_pair's_order": {"agree": 0, "disagree": 1, "too_close_to_tell": 2}}, "PBE0-D3(BJ) against ωB97M-V": {"on_each_member's_sign": {"agree": 3, "disagree": 0}, "on_each_pair's_order": {"agree": 1, "disagree": 1, "too_close_to_tell": 1}, "mean_difference": -0.14, "mean_absolute_difference_as_percent_of_the_mean_size": 3.3, "mean_absolute_difference_in_changes_between_members_as_percent_of_their_mean_size": null}, "r²SCAN-D4 against ωB97M-V": {"on_each_member's_sign": {"agree": 3, "disagree": 0}, "on_each_pair's_order": {"agree": 0, "disagree": 1, "too_close_to_tell": 2}, "mean_difference": -0.233, "mean_absolute_difference_as_percent_of_the_mean_size": 5.5, "mean_absolute_difference_in_changes_between_members_as_percent_of_their_mean_size": null}, "B2GP-PLYP-D3(BJ) against ωB97M-V": {"on_each_member's_sign": {"agree": 3, "disagree": 0}, "on_each_pair's_order": {"agree": 2, "disagree": 0, "too_close_to_tell": 1}, "mean_difference": 0.02, "mean_absolute_difference_as_percent_of_the_mean_size": 0.5, "mean_absolute_difference_in_changes_between_members_as_percent_of_their_mean_size": null}, "CCSD(T) against ωB97M-V": {"on_each_member's_sign": {"agree": 3, "disagree": 0}, "on_each_pair's_order": {"agree": 2, "disagree": 0, "too_close_to_tell": 1}, "mean_difference": -0.0733, "mean_absolute_difference_as_percent_of_the_mean_size": 1.7, "mean_absolute_difference_in_changes_between_members_as_percent_of_their_mean_size": null}}}]}